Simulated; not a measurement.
{"formula": "Y4IrSeS2", "space_group": "P2/m", "property": "optical response and colour of a metal", "method": {"name": "r²SCAN", "program": "dft", "known_error": "In our tests on 21 metals, its reflectance near 633 nm missed the measured one by 4 percentage points in the median, but by 19 to 28 in copper, TiN and AuAl₂, and in an earlier test by 38 in VN."}, "notes": ["The spectrum is that of independent particles, without local fields or spin–orbit coupling. The free electrons' damping isn't calculated, but taken as 0.1 eV. The transitions between bands are smeared by 0.1 eV, and their lifetimes, which would smooth peaks and dips, are left out.", "A reflectance is a flat surface's at normal incidence, and the colour is that of its mirror reflection in daylight. They and ε are means over polarisations. The film is free-standing and has that mean ε, and the sunlight is AM1.5G. The sphere is far smaller than the wavelength, and a value for a range is a mean over photon energy. The dip is the lowest clear local minimum from 390 to 750 nm, and its place is only rough.", "The lowest plasmon is taken as the first energy at which ε₁ rises through zero with an ε₂ under 2, or under 5 if that zero is sharp. The strongest peak of energy loss can lie far higher. Over 8 eV ε₁ often grazes zero, so the plasmon can be many eV wide, and another zero could have counted. Its energy hasn't been tested against measurement."], "values": {"unscreened_plasma_energy_of_free_electrons_eV": 3.12, "least_unscreened_plasma_energy_over_polarisations_eV": 2.97, "polarisation_of_plasmon_and_onset": "none, as they are those of the mean ε", "lowest_plasmon_eV": 16.17, "interband_onset_eV": null, "reflectance_percent": {"450 nm": 35, "550 nm": 28, "633 nm": 20, "650 nm": 20}, "permittivity_at_633_nm": {"ε1": 5.0, "ε2": 3.0}, "dip_in_reflectance": {"wavelength_nm": 650, "reflectance_percent": 19}, "interband_ε2": {"0.5 eV": 47, "0.75 eV": 19, "1 eV": 7.8, "1.25 eV": 5.4, "1.5 eV": 3.9, "2 eV": 3.0, "3 eV": 6.8, "5 eV": 8.1}, "colour_CIELAB": {"L*": 60, "a*": -8, "b*": -9, "C*": 12}, "sunlight_absorbed_by_an_opaque_piece_percent": 59, "daylight_through_a_10_nm_film_percent": 56, "width_of_hyperbolic_range_eV": 0.0, "absorption_of_a_small_sphere_in_water_um2_per_um3": {"400 to 700 nm": 14, "700 to 1350 nm": 17}, "mean_interband_ε2_from_800_to_2500_nm": 14}, "structure": {"cell": {"a": 6.998, "b": 3.955, "c": 7.026, "beta": 108.98}, "sites": [["Y", "2m", 0.2514, 0, 0.7667], ["Y", "2n", 0.24, 0.5, 0.2321], ["Ir", "1a", 0, 0, 0], ["Se", "1f", 0, 0.5, 0.5], ["S", "1e", 0.5, 0.5, 0], ["S", "1g", 0.5, 0, 0.5]], "relaxed_in": "r²SCAN", "starting_structure": "a calculated one from the Alexandria database"}, "ground_state": {"method": "r²SCAN", "program": "dft", "energy_above_hull_meV_per_atom": 45, "magnetic_order": "none"}, "notes_on_the_results": {"notes": ["The free electrons' plasma energy is 3.12 eV (3.2 along b, 3.1 at 49° from c and 3.0 at 30° from a). The mean ε₁ first rises through zero at 1.51 eV, but with an ε₂ of 4.1 that is too damped to count as a plasmon. With such a loss a zero counts only if its width is under a fifth of its energy, and this one's width is 0.49 eV. The lowest zero that is sharp, or has little loss, is the plasmon at 16.17 eV.", "Up to 8 eV, the mean ε₂ of the transitions between bands has local peaks of 9.4 at 2.6 eV, 8.2 at 3.7 eV and 9.8 at 5.9 eV. It is already over 1 at 0.3 eV, the lowest energy that is looked at, so no onset is given. A clear window, in which it stays under 1 just above the plasmon, is looked for only where the plasmon lies under 5 eV.", "At 633 nm, depending on the polarisation, the reflectance runs from 17 to 24%, a contrast of 7 points.", "Between 0.5 and 5 eV, a small sphere of it in water absorbs with its most prominent peak at 1.40 eV, where its cross-section for each volume is 30 μm² per μm³ and ε is −3.1 + 2.6i for the polarisation that absorbs most. The sphere's plasmon needs ε₁ near −3.5 and a small ε₂.", "From 6.39 eV to 7.37 eV, ε₁ is negative for one polarisation and positive for another, and that is the widest of several such stretches. But to count as hyperbolic it has to be larger in size than ε₂ in both, and no such range is 0.05 eV wide. Within that stretch it comes nearest at 6.84 eV, where ε is −1.5 + 6.4i along b and 1.1 + 6.0i at 7° from a."]}, "run_times": {"this_property": ["r²SCAN single point with independent-particle optics (8 atoms, 336 k-points, 168-point k-mesh for the optics, 123 bands, k·p interpolation between the k-points): 84 s on 4 vCPUs (AMD EPYC)."]}}